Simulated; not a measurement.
{"formula": "Sr4MnSnO8", "space_group": "P4/mmm", "property": "magnetic ground state among collinear orders", "method": {"name": "r²SCAN+U (U = 1.7 eV on Mn)", "program": "dft", "known_error": "On oxides and halides with a U in our tests, it told rightly whether a magnet has a net moment or is an antiferromagnet in 158 of 184, missed measured ordered moments by 0.3 μB on average, and gave an order to 10 of 11 that really have none. Its competing phases and elements may have used one too. Put on one zero, their energies agreed within 0.13 meV per atom in nine of ten, but about one magnetic run in fifty ended in another state."}, "notes": ["The moments are spins alone, and a site's is that within a sphere whose radius is about 0.4 of its atom's shortest bond.", "The values with spin–orbit coupling rest on a further run, with no atom moved and the spins started along c. All the others leave it out.", "In our tests on oxides, the gap in r²SCAN with a U missed measured ones by 0.5 eV on average, and was about as often too wide as too narrow."], "caution": "Some of these results are doubtful; see the notes after them.", "values": {"magnetic_order": "antiferromagnetic", "kind_of_order_is_decided_in_this_method": true, "net_moment_μB_per_formula_unit": 0.0, "site_moments_μB": {"Mn": [2.62, -2.62]}, "with_spin_orbit": {"sizes_of_spin_moments_μB": {"Mn": 2.61}}, "without_it_on_the_same_k_points": {"sizes_of_spin_moments_μB": {"Mn": 2.62}}, "list_of_orders": [{"order": "spins opposed in all of the Mn–Mn pairs at 3.94 Å and none at 12.55 Å", "energy_meV_per_magnetic_atom": -23}, {"order": "the ground state's order (spins opposed in all of the Mn–Mn pairs at 3.94 Å and all at 12.55 Å)", "energy_meV_per_magnetic_atom": -23}, {"order": "spins opposed in half of the Mn–Mn pairs at 3.94 Å and all at 12.55 Å", "energy_meV_per_magnetic_atom": -11.0}, {"order": "spins opposed in half of the Mn–Mn pairs at 3.94 Å and none at 12.55 Å", "energy_meV_per_magnetic_atom": -11.0}, {"order": "parallel spins", "energy_meV_per_magnetic_atom": 0}]}, "structure": {"cell": {"a": 3.934, "c": 12.557}, "sites": [["Sr", "2g", 0, 0, 0.3471], ["Sr", "2h", 0.5, 0.5, 0.1386], ["Mn", "1a", 0, 0, 0], ["Sn", "1d", 0.5, 0.5, 0.5], ["O", "2e", 0, 0.5, 0.5], ["O", "2f", 0, 0.5, 0], ["O", "2g", 0, 0, 0.152], ["O", "2h", 0.5, 0.5, 0.3332]], "relaxed_in": "r²SCAN+U (U = 1.7 eV on Mn)", "starting_structure": "a calculated one, made by putting other elements into a structure from the Materials Project or the Crystallography Open Database and relaxing it with the learned potential PET-OMat"}, "ground_state": {"method": "r²SCAN+U", "program": "dft", "energy_above_hull_meV_per_atom": 30}, "notes_on_the_results": {"notes": ["By their coarse meshes of k-points, the list's energies can be several meV off.", "Spins are opposed in all of the Mn–Mn pairs at 3.93 Å and in none at 5.56 Å. The spins form alternating (111) layers, 2.7 Å apart. The pairs that O bridges at over 140° are Mn–O–Mn at 3.93 Å (180°), all opposed.", "This is the lowest state found from 11 collinear starts. The list's distances and energies, per Mn, are from rougher runs with fewer k-points, on the structure relaxed from parallel spins. With the two compared states relaxed and with the full k-points, this state lies 23 meV per Mn below parallel spins. The list leaves out further states, from +0.2 up. In the list, the state at 0 is a metal."]}}